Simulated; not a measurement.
{"formula": "C4H4N2OS", "space_group": "P2_1/c", "property": "orbital make-up of the electronic states", "method": {"name": "r²SCAN+rVV10, with Löwdin's projections of the states", "program": "our DFT code", "known_error": "In our tests on 61 crystals, our DFT code and VASP agreed within 0.05 eV on a centre and 1 point on a share nine times in ten, but another choice of orbitals often changes a share by 10 to 60% of itself, and typically moves a centre by 0.1 eV, or by 0.3 for an early metal's d and 0.7 for a metal's p."}, "notes": ["Our DFT code projects the states on free atoms' orbitals, made orthogonal by Löwdin's method, and our own script averages over energy, so counts and shares are approximate.", "A shell's centre is the mean energy of the middle 80% of its filled states, over all its element's atoms, and its marks are the means around their 10% and 90% points. Its count includes its share of the bonds, so a formally empty shell has one too.", "Energies are from the valence-band top, and states are counted down to −12 eV. A shell may have gaps between its marks, so its centre is a mean and needn't be a level. Weight in a distant band can pull a mark far out, and the centre too.", "The shares of the highest filled and the lowest empty state are means over any states that are degenerate with them. Those within 0.3 eV can differ, since a flatter band nearby can outweigh that state.", "The rest of the states lies in shells that aren't named, such as most elements' outer s, or in no orbital, as between the atoms.", "The remaining notes are on the crystal's structure and ground state.", "In a crystal of molecules, the gap in r²SCAN+rVV10 was typically 35 to 45% narrower than by G₀W₀ in our tests."], "caution": "Some of these results are doubtful; see the notes after them.", "structure": {"cell": {"a": 4.47, "b": 12.323, "c": 9.186, "beta": 88.85}, "sites": [["C", "4e", 0.0645, 0.1589, 0.467], ["C", "4e", 0.0813, 0.6753, 0.6453], ["C", "4e", 0.2755, 0.7268, 0.7342], ["C", "4e", 0.3007, 0.6587, 0.2263], ["H", "4e", 0.046, 0.5884, 0.6475], ["H", "4e", 0.1644, 0.5267, 0.1039], ["H", "4e", 0.2328, 0.1907, 0.0174], ["H", "4e", 0.4087, 0.6815, 0.8102], ["O", "4e", 0.2175, 0.1089, 0.5546], ["N", "4e", 0.0865, 0.2311, 0.9503], ["N", "4e", 0.1392, 0.6093, 0.1198], ["S", "4e", 0.5027, 0.5808, 0.3381]], "relaxed_in": "r²SCAN+rVV10", "starting_structure": "a measured one from the Crystallography Open Database"}, "values": {"filled_shells": {"C 2p": {"electrons_per_atom": 2.3, "centre_eV": -5.67, "lower_mark_eV": -9.4, "upper_mark_eV": -1.9}, "H 1s": {"electrons_per_atom": 0.5, "centre_eV": -6.9, "lower_mark_eV": -9.8, "upper_mark_eV": -4.3}, "O 2p": {"electrons_per_atom": 4.6, "centre_eV": -3.59, "lower_mark_eV": -7.0, "upper_mark_eV": -1.4}, "N 2p": {"electrons_per_atom": 3.3, "centre_eV": -6.09, "lower_mark_eV": -10.1, "upper_mark_eV": -1.2}, "S 3p": {"electrons_per_atom": 4.4, "centre_eV": -1.15, "lower_mark_eV": -4.7, "upper_mark_eV": -0.1}}, "shares_within_0.3_eV_of_the_valence_band_top_percent": {"S 3p": 72, "C 2p": 14, "N 2p": 9, "O 2p": 2, "H 1s": 1, "the rest": 2}, "shares_within_0.3_eV_of_the_conduction_band_bottom_percent": {"C 2p": 62, "N 2p": 20, "S 3p": 12, "H 1s": 1, "the rest": 6}, "shares_of_the_highest_filled_state_percent": {"S 3p": 65, "C 2p": 21, "N 2p": 10, "O 2p": 1, "the rest": 2}, "shares_of_the_lowest_empty_state_percent": {"C 2p": 64, "N 2p": 19, "S 3p": 10, "the rest": 6}}, "ground_state": {"method": "r²SCAN+rVV10", "program": "our DFT code", "energy_above_hull_meV_per_atom": 133, "magnetic_order": "none"}, "notes_on_the_results": {"notes": ["What a shell has below the lowest energy that is counted, as in the 2s bands of N, O and F, is left out, so its count can be short. That limit may run through a band here, so the marks and centres of N 2p may depend on it.", "The remaining notes are on the crystal's structure and ground state.", "Its cell's c ends 7% shorter than in the measured structure from which it began. The calculation leaves out thermal and zero-point expansion."]}, "run_times": {"this_property": ["Our DFT code, r²SCAN+rVV10 single point with density of states (48 atoms, 54 k-points, 390-point k-mesh for the density of states): 67 s on 16 vCPUs (Intel Xeon)."]}}